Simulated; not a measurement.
{"formula": "Ba2GaSnAs", "space_group": "P2_1/m", "property": "band gap", "method": {"name": "HSE06, without phonons or spin–orbit coupling, but for the values that name the coupling", "program": "dft"}, "notes": ["HSE06's band edges were sought on its k-mesh, at points where the ground state's bands lie at or near their edges, and where its own levels pointed to a narrower gap. So a place that symmetry doesn't fix is usually taken from those bands, and is only rough.", "The change that spin–orbit coupling makes to the gap is from HSE06 made self-consistent with it.", "Coordinates of k are in the reciprocal axes of the conventional cell."], "caution": "The crystal's structure or ground state is in some doubt; see the notes after the results.", "values": {"band_gap_eV": 0.22, "gap_type": "indirect", "valence_top_at": "Γ", "conduction_bottom_at": "near k = (0.32, 0.43, −0.23)", "least_direct_gap_eV": 0.53, "least_direct_gap_at": "Γ", "band_gap_with_spin_orbit_eV": 0.2, "least_direct_gap_with_spin_orbit_eV": 0.54}, "structure": {"cell": {"a": 7.931, "b": 4.608, "c": 10.139, "beta": 107.24}, "sites": [["Ba", "2e", 0.1972, 0.25, 0.4019], ["Ba", "2e", 0.238, 0.25, 0.9672], ["Ga", "2e", 0.516, 0.25, 0.7381], ["Sn", "2e", 0.6724, 0.25, 0.3004], ["As", "2e", 0.8292, 0.25, 0.8263]], "relaxed_in": "r²SCAN+rVV10", "starting_structure": "a calculated one from the Alexandria database"}, "ground_state": {"method": "r²SCAN+rVV10", "program": "dft", "energy_above_hull_meV_per_atom": 38, "band_gap_eV": 0.0, "band_gap_with_spin_orbit_eV": 0.0, "magnetic_order": "none"}, "notes_on_the_results": {"notes": ["The remaining notes are on the crystal's structure and ground state.", "The ground state's bands, in r²SCAN+rVV10, touch or overlap only slightly, and that functional can close a real gap."], "on_the_method": {"known_error": "In our tests on 27 semiconductors to which it gave under 1 eV, HSE06 missed the measured gap by 0.2 eV on average."}}, "run_times": {"this_property": ["HSE06 single point with band energies, 10 runs (10 atoms): from 24 s (12 k-points, bands at 5 k-points) to 51 s (30 k-points, bands at 11 k-points) on 16 vCPUs (AMD EPYC), summing to 6.9 min.", "HSE06+SOC single point with band energies, 5 runs (10 atoms, 30 k-points): from 2.1 min (bands at 1 k-point) to 2.9 min (bands at 14 k-points) on 32 vCPUs (AMD EPYC), summing to 12 min.", "Together these used 8.5 vCPU-hours."]}}